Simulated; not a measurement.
{"molecule": "WF5(NiPr2)", "what": "The cross section and rate for the ionisation of (diisopropylamido)pentafluorotungsten by electrons, with its polarisability, in the gas", "formula": "C6H14F5NW", "ligands": {"NiPr2": "diisopropylamido"}, "about": "Each species is calculated as one molecule in vacuum, in its lowest form found. Molecules are chosen to fill series, and some have never been made.", "series": ["The ions of WF5X, in the gas"], "method": {"structure": "The lowest form found of the neutral, a singlet, from starts that the learned potential OrbMol-v2 proposed. It was relaxed in ωB97X-D3(BJ), in PySCF.", "cross_section": "The binary-encounter-Bethe (BEB) model of Kim and Rudd (Phys. Rev. A 50, 3954), a formula with no fitted constant, on the binding and kinetic energies of Hartree–Fock orbitals from PySCF 2.15.1. Those are in def2-TZVP. The level with the largest share (99%) of the orbital that ωB97X-D3(BJ)'s ion lacks is moved to ωB97M-V's vertical ionisation energy, as is any that lies above that, and the others keep Hartree–Fock's energies, which are often too deep. The rates depend strongly on those levels, so they're rougher than the peak. It's the total over all the ions that a collision gives, but leaves out excitation followed by autoionisation. Orbitals of like energies are listed together. Atoms beyond Ne have that basis uncontracted, and SBKJC core potentials, after Huo and Kim (Chem. Phys. Lett. 319, 576). Ionisation from those cores is left out.", "on_G₀W₀'s_levels": "The same sum, on ωB97X-D3(BJ)'s orbitals in that basis, with their binding energies from PySCF's G₀W₀ (density-fitted, by analytic continuation), and with no level moved. Each estimates a band of the photoelectron spectrum, without spin–orbit coupling, though beyond about 20 eV a real band often breaks up into satellites. Levels that DFT puts deeper than 40 eV only keep DFT's energies, and are marked so. A level's make-up is Löwdin's, in the free atoms' orbitals.", "dipole_and_polarisability": "ωB97M-V without its VV10 term, in PySCF, with all electrons in x2c-TZVPPall and diffuse functions. The polarisability is the electronic part alone, from the dipole in small static fields."}, "checks_against_measurements": ["On 1 measured peak cross section of a transition metal's compound, BEB on Hartree–Fock's levels is off by 0.30 Å² (2.0%), but that is too few to judge. BEB on G₀W₀'s levels is off by 9.7%.", "The rates, and the cross sections away from the peak, aren't checked.", "On 23 measured first photoelectron bands of transition metals' compounds (mostly closed shells), G₀W₀ is off by a mean of 0.25 eV (2.6%) and at most 0.7 eV, which passes the limit of 5% that was set beforehand. Their deeper levels aren't checked.", "On 16 measured polarisabilities (of hydrides, halides, three metallocenes and OsO4), ωB97M-V is off by a mean of 0.31 Å³ (3.6%), which passes the limit of 6% that was set beforehand, as do its trends. It had no case like this one, so this counts as unchecked."], "vertical_ionisation_energy_eV": {"ωB97M-V": 9.76, "PBE0-D3(BJ)": 9.59, "r²SCAN-D4": 9.38, "B2GP-PLYP-D3(BJ)": 9.87}, "Hartree–Fock_orbitals_[binding_eV,kinetic_eV,electrons]": [[11.3, 49.7, 2, "moved to the ionisation energy"], [13.2, 40.0, 2], [13.8, 34.3, 4], [14.6, 33.1, 4], [15.1, 32.1, 6], [16.0, 29.8, 2], [16.4, 39.4, 2], [16.6, 79.6, 2], [16.7, 70.2, 2], [16.9, 41.2, 2], [17.0, 51.4, 2], [17.0, 82.8, 2], [17.4, 57.4, 2], [17.7, 82.6, 6], [18.1, 67.8, 2], [18.4, 77.5, 4], [19.0, 63.4, 2], [19.4, 48.8, 2], [19.7, 64.7, 4], [20.2, 68.0, 2], [20.6, 75.1, 2], [21.2, 76.9, 2], [21.9, 42.0, 2], [23.3, 35.5, 2], [26.1, 35.1, 4], [27.9, 41.1, 2], [29.8, 36.6, 2], [34.1, 46.3, 2], [42.3, 107.6, 6], [43.5, 103.3, 4], [60.2, 50.7, 6], [100.7, 37.2, 2], [306.5, 435.9, 12], [425.2, 601.9, 2], [715.6, 1013.4, 10]], "BEB_cross_section_Å²": {"10 eV": 0.0245, "12 eV": 0.241, "15 eV": 0.847, "20 eV": 4.34, "30 eV": 12.1, "50 eV": 20.0, "70 eV": 22.8, "100 eV": 23.5, "200 eV": 20.3, "500 eV": 12.7, "1000 eV": 7.95}, "its_peak": {"eV": 95, "Å²": 23.5}, "BEB_rate_coefficient_for_Maxwellian_electrons_m³_per_s": {"kT = 2 eV": {"value": 1.8e-16, "with_the_methods'_highest_and_lowest_ionisation_energies": [1.7e-16, 2e-16]}, "kT = 3 eV": {"value": 1.9e-15, "with_the_methods'_highest_and_lowest_ionisation_energies": [1.8e-15, 2e-15]}, "kT = 5 eV": {"value": 1.7e-14, "with_the_methods'_highest_and_lowest_ionisation_energies": [1.6e-14, 1.7e-14]}, "kT = 10 eV": {"value": 1.2e-13, "with_the_methods'_highest_and_lowest_ionisation_energies": [1.2e-13, 1.2e-13]}}, "on_G₀W₀'s_levels": {"G₀W₀_levels_[binding_eV,kinetic_eV,electrons,make-up]": [[10.1, 54.2, 2, "48% N 2p, 20% C 2p"], [12.0, 45.4, 2, "41% C 2p, 28% H 1s"], [12.6, 36.2, 2, "56% C 2p, 34% H 1s"], [12.9, 34.3, 2, "68% C 2p, 29% H 1s"], [13.5, 36.1, 4, "52% C 2p, 30% H 1s"], [13.8, 51.9, 2, "35% C 2p, 33% F 2p"], [13.8, 58.1, 2, "44% F 2p, 31% C 2p"], [13.8, 81.3, 2, "85% F 2p"], [14.1, 65.9, 2, "62% F 2p, 23% C 2p"], [14.2, 31.7, 2, "61% C 2p, 33% H 1s"], [14.2, 91.3, 2, "98% F 2p"], [14.8, 55.4, 2, "44% F 2p, 38% C 2p"], [14.8, 78.6, 2, "82% F 2p"], [15.0, 64.8, 8, "61% F 2p, 24% C 2p"], [15.4, 73.6, 4, "78% F 2p"], [15.6, 39.3, 2, "53% C 2p, 20% H 1s"], [15.7, 52.5, 2, "42% F 2p, 35% C 2p"], [16.0, 54.5, 2, "46% F 2p, 33% C 2p"], [16.3, 61.9, 2, "58% F 2p"], [16.7, 57.9, 2, "54% F 2p, 24% W 5d"], [17.1, 57.8, 4, "52% F 2p"], [17.5, 66.0, 2, "56% F 2p"], [17.6, 44.9, 2, "34% C 2p, 29% F 2p"], [18.0, 78.1, 2, "75% F 2p"], [19.3, 40.2, 2, "25% C 2p, 23% H 1s"], [20.7, 36.2, 2, "28% C 2s, 26% H 1s"], [23.0, 35.9, 4, "48% C 2s, 32% H 1s"], [24.1, 42.2, 2, "39% C 2s, 21% H 1s"], [25.8, 37.6, 2, "61% C 2s, 20% H 1s"], [28.7, 46.5, 2, "39% N 2s, 31% C 2s"], [35.6, 109.1, 6, "95% F 2s"], [36.6, 104.0, 4, "84% F 2s"], [53.6, 50.3, 6, "96% W 5p", "DFT's"], [89.4, 37.5, 2, "97% W 5s", "DFT's"], [280.4, 435.5, 12, "99% C 1s", "DFT's"], [393.6, 601.4, 2, "100% N 1s", "DFT's"], [673.9, 1012.9, 10, "100% F 1s", "DFT's"]], "BEB_cross_section_Å²": {"12 eV": 0.177, "15 eV": 1.42, "20 eV": 6.75, "30 eV": 15.9, "50 eV": 24.6, "70 eV": 27.5, "100 eV": 28.0, "200 eV": 23.8, "500 eV": 14.8, "1000 eV": 9.18}, "its_peak": {"eV": 90, "Å²": 28.1}, "BEB_rate_coefficient_for_Maxwellian_electrons_m³_per_s": {"kT = 2 eV": 2.4e-16, "kT = 3 eV": 2.7e-15, "kT = 5 eV": 2.4e-14, "kT = 10 eV": 1.5e-13}, "agreement": "Its first level, at 10.10 eV, is 4% above ωB97M-V's vertical ionisation energy. Its peak is 19% above that on Hartree–Fock's levels, and its rate at kT = 3 eV is 46% above theirs."}, "in_ωB97M-V": {"dipole_moment_D": 6.12, "mean_polarisability_Å³": 19.4}, "atoms_in_ωB97X-D3(BJ)_Å": "W 0.000 0.000 0.000; F -1.069 1.478 0.470; F -1.545 -1.021 0.081; F 0.220 -0.295 1.823; F -0.261 0.529 -1.768; F 1.514 1.075 0.038; C 2.031 -2.102 -2.756; C 2.140 -1.300 -1.461; C 3.456 -1.515 -0.715; N 0.987 -1.544 -0.540; C 0.774 -2.973 -0.183; C 0.596 -3.167 1.321; C -0.377 -3.591 -0.981; H 2.120 -3.187 -2.590; H 2.849 -1.801 -3.428; H 1.079 -1.895 -3.266; H 2.095 -0.241 -1.746; H 3.497 -0.883 0.184; H 4.299 -1.241 -1.367; H 3.593 -2.565 -0.414; H 1.701 -3.491 -0.470; H -0.357 -2.752 1.678; H 1.411 -2.691 1.885; H 0.601 -4.245 1.544; H -0.248 -3.442 -2.061; H -1.343 -3.163 -0.684; H -0.407 -4.674 -0.786", "run_times": ["ωB97X-D3(BJ) relaxations of a neutral species, with its vibrations, and its single points in four functionals and with spin–orbit coupling, and its ions at that structure, its Hartree–Fock orbitals and its dipole in small fields, in PySCF (27 atoms): 3,377 s on 16 vCPUs (AMD EPYC).", "ωB97X-D3(BJ) single points of a neutral and its cation, with the neutral's Hartree–Fock orbitals and G0W0 levels, in PySCF (27 atoms): 545 s on 16 vCPUs (Intel Xeon)."]}